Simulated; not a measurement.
{"material": "NiSb on H-terminated diamond(110)", "family": "contacts to diamond", "design": {"semiconductor": "diamond", "face": "(110)", "contact": "NiSb", "termination": "H"}, "name": "NiSb on H-terminated diamond(110)", "semiconductor": "diamond", "semiconductor_face": "(110)", "contact": "NiSb", "contact_structure": "NiAs type", "contact_space_group": "P6_3/mmc", "spin": "none, so any magnetic order is left out", "terminating_element": "H", "segregated_element": null, "method": "Periodic cells of alternating semiconductor and contact, each with two interfaces and its own orientation of the contact, which takes the strain. The learned potential PET-MAD chose each cell's endings and arrangement. Our DFT code then relaxed all but the semiconductor's middle in r²SCAN (PAW, 480 eV). A barrier joins r²SCAN's Fermi level to the bulk's HSE06 band edges through the electrostatic potential in that middle, with spin–orbit coupling in the valence edge. It and the interface energy are means of the cell's two interfaces. The interface energy is against the bulk semiconductor and the strained contact, whose strain energy is the learned potential's, at the chemical potentials given, which are in the middle of any range that is left free, and against the pure element for any added atoms. That with no reservoir has each cell at the potentials that favour it least, of those that the two crystals allow. A relaxation has settled once its forces are under 0.12 eV/Å and the next step promises under 0.03 eV, or once they are under 0.35 eV/Å and two steps have gained under 0.03 eV.", "check_against_measurements": {"summary": "This method failed its comparison with measurements on such contacts. Against published hole barriers of 38 contacts on bare or terminated diamond, it was 0.62 eV off (root mean square), and 0.31 eV too high on average. The difference between two contacts or terminations was 0.66 eV off, which ties with the 0.67 eV of predicting none. Compounds and interface energies are unchecked. That comparison came before terminated faces were made to keep their order, and a rerun of most of those cases was no better. The calculated gap is 5.30 eV, against a measured 5.47 (as quoted by Baumann and Nemanich, Journal of Applied Physics 83, 2072, 1998). So these values are this method's, and aren't known to be a real contact's.", "properties": {}}, "notes": ["the interface energy includes the added atoms' binding, against their own gas or crystal, so it can be negative", "every interface is clean and at 0 K; the search lets the outer 3 to 4 Å of each crystal mix, which for a reactive metal can take up most or all of the contact, as that may be only 11 Å thick", "the search is short and can miss the lowest arrangement, and the barriers have no image lowering or band bending", "the k-mesh is shifted to leave out the zone's centre, so states at a band's very edge aren't sampled; a negative barrier means that the Fermi level lies in the band, and its size is rough", "VASP supplied the band edges' small steps from the k-mesh to the true extrema, and the spin–orbit shift", "each face has one terminating atom for each of its outer atoms, and the search favoured arrangements that keep that layer on it under the contact"], "caution": "Some of these results are doubtful; see the notes after them.", "electron_barrier_eV": 4.87, "hole_barrier_eV": 0.43, "hse06_band_gap_eV": 5.3, "interface_energy_J_per_m2": -0.28, "interface_energy_with_no_reservoir_J_per_m2": -0.16, "values_are": "means over the cells", "cells_without_a_result": 0, "barrier_standard_error_eV": 0.1, "barrier_standard_error_is": "from the 0.14 eV by which such a contact's cells usually scatter", "chemical_potentials_against_the_elements_eV": {"C": 0.0, "Ni": -0.25, "Sb": -0.25}, "cells": [{"contact_face": "(0001)", "contact_strains_percent": [4.6, -3.9], "area_angstrom2": 53.8, "formula": "C168H24Ni20Sb24", "electron_barrier_eV": 4.9, "hole_barrier_eV": 0.4, "interface_energy_J_per_m2": -0.36, "rough_electron_barriers_at_the_semiconductors_upper_and_lower_faces_from_the_field_in_its_middle_eV": [5.05, 4.74], "k_mesh": [4, 4, 1], "largest_force_eV_per_angstrom": 0.168, "relaxation_settled": true, "thickest_mixed_layer_angstrom": 0.0, "contact_atoms": 44, "contact_atoms_over_3.6_angstrom_from_the_semiconductors": 44, "structure_from_the_learned_potential": {"lattice_angstrom": [[0.0, 7.121, 0.0], [-7.553, 0.0, 0.0], [1.728, -2.888, 37.149]], "species": ["Sb", "Sb", "Sb", "Sb", "Ni", "Ni", "Ni", "Ni", "Sb", "Sb", "Sb", "Sb", "H", "H", "H", "H", "H", "H", "H", "H", "H", "H", "H", "H", "C", "C", "C", "C", "C", "C", "C", "C", "C", "C", "C", "C", "C", "C", "C", "C", "C", "C", "C", "C", "C", "C", "C", "C", "C", "C", "C", "C", "C", "C", "C", "C", "C", "C", "C", "C", "C", "C", "C", "C", "C", "C", "C", "C", "C", "C", "C", "C", "C", "C", "C", "C", "C", "C", "C", "C", "C", "C", "C", "C", "C", "C", "C", "C", "C", "C", "C", "C", "C", "C", "C", "C", "C", "C", "C", "C", "C", "C", "C", "C", "C", "C", "C", "C", "C", "C", "C", "C", "C", "C", "C", "C", "C", "C", "C", "C", "C", "C", "C", "C", "C", "C", "C", "C", "C", "C", "C", "C", "C", "C", "C", "C", "C", "C", "C", "C", "C", "C", "C", "C", "C", "C", "C", "C", "C", "C", "C", "C", "C", "C", "C", "C", "C", "C", "C", "C", "C", "C", "C", "C", "C", "C", "C", "C", "C", "C", "C", "C", "C", "C", "C", "C", "C", "C", "C", "C", "C", "C", "C", "C", "C", "C", "C", "C", "C", "C", "C", "C", "H", "H", "H", "H", "H", "H", "H", "H", "H", "H", "H", "H", "Sb", "Sb", "Sb", "Sb", "Ni", "Ni", "Ni", "Ni", "Sb", "Sb", "Sb", "Sb", "Ni", "Ni", "Ni", "Ni", "Sb", "Sb", "Sb", "Sb", "Ni", "Ni", "Ni", "Ni", "Sb", "Sb", "Sb", "Sb", "Ni", "Ni", "Ni", "Ni"], "cartesian_positions_angstrom": [[-3.648, 5.152, -15.914], [-1.76, 1.592, -15.914], [-7.424, 5.152, -15.913], [-5.537, 1.592, -15.913], [-3.651, 2.862, -14.736], [-1.761, 6.423, -14.736], [-5.538, 6.423, -14.734], [-7.427, 2.864, -14.732], [-3.648, 0.56, -13.51], [-7.426, 0.566, -13.509], [-5.536, 4.126, -13.507], [-1.766, 4.123, -13.508], [-7.555, 3.251, -10.326], [-7.552, 6.811, -10.325], [-3.772, 1.206, -10.325], [-1.261, 4.762, -10.326], [-5.028, 6.808, -10.329], [-5.043, 3.248, -10.32], [-6.289, 4.766, -10.323], [-3.773, 4.769, -10.329], [-6.296, 1.2, -10.318], [-1.255, 1.206, -10.321], [-2.516, 3.25, -10.322], [-2.516, 6.812, -10.325], [-6.296, 1.8, -9.405], [-3.775, 5.362, -9.411], [-0.001, 2.655, -9.409], [-5.037, 2.652, -9.404], [0.0, 6.212, -9.41], [-6.293, 5.36, -9.407], [-1.259, 5.361, -9.412], [-2.518, 2.654, -9.407], [-2.517, 6.215, -9.41], [-3.776, 1.803, -9.41], [-1.259, 1.802, -9.404], [-5.034, 6.215, -9.411], [-7.552, -0.001, -8.18], [-3.778, 4.451, -8.18], [-2.517, 0.004, -8.181], [-6.294, 0.886, -8.177], [-1.262, 4.451, -8.182], [-7.556, 3.566, -8.178], [-6.296, 4.45, -8.177], [-3.776, 0.891, -8.181], [-2.52, 3.565, -8.178], [-5.037, 3.565, -8.177], [-1.256, 0.886, -8.178], [-5.034, 0.003, -8.178], [-1.26, 5.341, -6.92], [0.002, 2.669, -6.922], [-0.0, 6.231, -6.918], [-6.293, 1.78, -6.921], [-2.518, 6.233, -6.92], [-3.777, 5.342, -6.92], [-3.777, 1.784, -6.921], [-5.037, 2.672, -6.918], [-5.036, 6.232, -6.919], [-2.515, 2.671, -6.92], [-6.294, 5.342, -6.92], [-1.257, 1.78, -6.921], [-3.779, 0.893, -5.663], [-6.295, 0.891, -5.662], [-7.552, 3.558, -5.663], [-1.256, 4.452, -5.66], [-5.034, 3.564, -5.661], [-0.002, 0.0, -5.659], [-2.52, 0.003, -5.662], [-2.517, 3.562, -5.662], [-5.036, -0.0, -5.66], [-1.26, 0.892, -5.662], [-6.296, 4.453, -5.66], [-3.775, 4.453, -5.662], [-5.03, 2.671, -4.405], [-3.771, 1.782, -4.403], [-2.514, 2.672, -4.404], [-5.033, 6.23, -4.402], [-7.548, 2.67, -4.403], [-2.516, 6.232, -4.405], [0.0, 6.231, -4.403], [-6.289, 1.782, -4.403], [-1.258, 5.343, -4.402], [-1.255, 1.783, -4.404], [-6.294, 5.344, -4.401], [-3.773, 5.342, -4.404], [0.0, 0.0, -3.147], [-1.259, 4.451, -3.147], [0.0, 3.561, -3.147], [-1.259, 0.89, -3.147], [-5.036, 0.0, -3.147], [-6.294, 4.451, -3.147], [-5.036, 3.561, -3.147], [-6.294, 0.89, -3.147], [-2.518, 0.0, -3.147], [-3.777, 4.451, -3.147], [-2.518, 3.561, -3.147], [-3.777, 0.89, -3.147], [-6.294, 1.78, -1.888], [0.0, 6.231, -1.888], [-6.294, 5.341, -1.888], [0.0, 2.67, -1.888], [-3.777, 1.78, -1.888], [-5.036, 6.231, -1.888], [-3.777, 5.341, -1.888], [-5.036, 2.67, -1.888], [-1.259, 1.78, -1.888], [-2.518, 6.231, -1.888], [-1.259, 5.341, -1.888], [-2.518, 2.67, -1.888], [-5.036, 3.561, -0.629], [-6.294, 0.89, -0.629], [-5.036, 0.0, -0.629], [-6.294, 4.451, -0.629], [-2.518, 3.561, -0.629], [-3.777, 0.89, -0.629], [-2.518, 0.0, -0.629], [-3.777, 4.451, -0.629], [0.0, 3.561, -0.629], [-1.259, 0.89, -0.629], [0.0, 0.0, -0.629], [-1.259, 4.451, -0.629], [-3.777, 5.341, 0.629], [-5.036, 2.67, 0.629], [-3.777, 1.78, 0.629], [-5.036, 6.231, 0.629], [-1.259, 5.341, 0.629], [-2.518, 2.67, 0.629], [-1.259, 1.78, 0.629], [-2.518, 6.231, 0.629], [-6.294, 5.341, 0.629], [-7.553, 2.67, 0.629], [-6.294, 1.78, 0.629], [-7.553, 6.231, 0.629], [-2.518, 0.0, 1.888], [-3.777, 4.451, 1.888], [-2.518, 3.561, 1.888], [-3.777, 0.89, 1.888], [0.0, 0.0, 1.888], [-1.259, 4.451, 1.888], [0.0, 3.561, 1.888], [-1.259, 0.89, 1.888], [-5.036, 0.0, 1.888], [-6.294, 4.451, 1.888], [-5.036, 3.561, 1.888], [-6.294, 0.89, 1.888], [-1.259, 1.78, 3.147], [-2.518, 6.231, 3.147], [-1.259, 5.341, 3.147], [-2.518, 2.67, 3.147], [-6.294, 1.78, 3.147], [-7.553, 6.231, 3.147], [-6.294, 5.341, 3.147], [-7.553, 2.67, 3.147], [-3.777, 1.78, 3.147], [-5.036, 6.231, 3.147], [-3.777, 5.341, 3.147], [-5.036, 2.67, 3.147], [-2.514, 3.562, 4.406], [-5.034, -0.0, 4.4], [-7.551, 3.564, 4.404], [-5.033, 3.559, 4.408], [-1.259, 0.888, 4.403], [0.002, 0.0, 4.402], [-6.29, 4.454, 4.404], [-6.292, 0.889, 4.402], [-1.257, 4.457, 4.406], [-3.773, 0.887, 4.402], [-3.775, 4.453, 4.405], [-2.515, -0.003, 4.401], [-5.034, 6.232, 5.663], [-1.254, 1.784, 5.662], [-2.516, 2.664, 5.665], [-6.294, 1.78, 5.664], [-3.775, 5.347, 5.665], [-3.775, 1.78, 5.662], [-1.256, 5.348, 5.668], [-5.034, 2.662, 5.666], [-7.549, 2.669, 5.662], [0.001, 6.235, 5.665], [-6.294, 5.348, 5.665], [-2.516, 6.231, 5.662], [-1.259, 0.874, 6.892], [-3.778, 0.87, 6.894], [-5.038, 0.016, 6.898], [-3.776, 4.431, 6.891], [-5.037, 3.58, 6.891], [-2.517, 0.018, 6.894], [-7.553, 0.02, 6.898], [-1.256, 4.433, 6.896], [-2.515, 3.58, 6.89], [-6.294, 0.872, 6.898], [0.002, 3.578, 6.894], [-6.295, 4.436, 6.894], [-5.042, 6.537, 7.812], [-1.265, 1.477, 7.803], [-2.522, 6.545, 7.811], [-5.038, 2.978, 7.802], [-3.776, 1.474, 7.806], [-1.249, 5.038, 7.807], [-3.777, 5.027, 7.806], [-7.55, 6.544, 7.813], [-2.506, 2.973, 7.798], [-6.296, 5.043, 7.803], [-7.553, 2.98, 7.81], [-6.289, 1.47, 7.812], [-5.692, 2.217, 11.032], [-1.918, 2.217, 11.032], [-7.582, 5.775, 11.032], [-3.806, 5.78, 11.033], [-7.582, 3.477, 12.26], [-5.694, 7.038, 12.262], [-1.916, 7.038, 12.262], [-3.805, 3.478, 12.263], [-7.582, 1.188, 13.437], [-5.694, 4.748, 13.437], [-1.917, 4.748, 13.437], [-3.805, 1.187, 13.437], [-7.582, 3.502, 14.81], [-5.694, 7.062, 14.81], [-3.806, 3.502, 14.811], [-1.918, 7.062, 14.81], [-5.695, 2.255, 16.062], [-3.806, 5.816, 16.062], [-1.918, 2.255, 16.062], [-7.583, 5.816, 16.062], [-7.585, 3.503, 17.336], [-5.696, 7.063, 17.336], [-3.808, 3.503, 17.336], [-1.92, 7.063, 17.336], [-5.697, 4.753, 18.611], [-3.809, 1.192, 18.611], [-1.92, 4.752, 18.611], [-7.585, 1.192, 18.611], [-7.584, 3.505, 19.863], [-5.696, 7.066, 19.864], [-3.808, 3.506, 19.863], [-1.92, 7.066, 19.862]]}, "structure_relaxed_in_r2scan": {"lattice_angstrom": [[0.0, 7.121, 0.0], [-7.553, 0.0, 0.0], [1.734, -2.957, 37.193]], "species": ["Sb", "Sb", "Sb", "Sb", "Ni", "Ni", "Ni", "Ni", "Sb", "Sb", "Sb", "Sb", "H", "H", "H", "H", "H", "H", "H", "H", "H", "H", "H", "H", "C", "C", "C", "C", "C", "C", "C", "C", "C", "C", "C", "C", "C", "C", "C", "C", "C", "C", "C", "C", "C", "C", "C", "C", "C", "C", "C", "C", "C", "C", "C", "C", "C", "C", "C", "C", "C", "C", "C", "C", "C", "C", "C", "C", "C", "C", "C", "C", "C", "C", "C", "C", "C", "C", "C", "C", "C", "C", "C", "C", "C", "C", "C", "C", "C", "C", "C", "C", "C", "C", "C", "C", "C", "C", "C", "C", "C", "C", "C", "C", "C", "C", "C", "C", "C", "C", "C", "C", "C", "C", "C", "C", "C", "C", "C", "C", "C", "C", "C", "C", "C", "C", "C", "C", "C", "C", "C", "C", "C", "C", "C", "C", "C", "C", "C", "C", "C", "C", "C", "C", "C", "C", "C", "C", "C", "C", "C", "C", "C", "C", "C", "C", "C", "C", "C", "C", "C", "C", "C", "C", "C", "C", "C", "C", "C", "C", "C", "C", "C", "C", "C", "C", "C", "C", "C", "C", "C", "C", "C", "C", "C", "C", "C", "C", "C", "C", "C", "C", "H", "H", "H", "H", "H", "H", "H", "H", "H", "H", "H", "H", "Sb", "Sb", "Sb", "Sb", "Ni", "Ni", "Ni", "Ni", "Sb", "Sb", "Sb", "Sb", "Ni", "Ni", "Ni", "Ni", "Sb", "Sb", "Sb", "Sb", "Ni", "Ni", "Ni", "Ni", "Sb", "Sb", "Sb", "Sb", "Ni", "Ni", "Ni", "Ni"], "cartesian_positions_angstrom": [[-3.65, 5.152, -15.902], [-1.762, 1.591, -15.902], [-7.427, 5.152, -15.902], [-5.539, 1.591, -15.902], [-3.651, 2.861, -14.762], [-1.762, 6.422, -14.762], [-5.539, 6.422, -14.762], [-7.427, 2.862, -14.762], [-3.65, 0.555, -13.468], [-7.427, 0.556, -13.468], [-5.538, 4.116, -13.468], [-1.763, 4.116, -13.468], [-7.553, 3.244, -10.335], [-7.546, 6.804, -10.335], [-3.775, 1.204, -10.335], [-1.256, 4.768, -10.335], [-5.032, 6.803, -10.339], [-5.035, 3.245, -10.337], [-6.29, 4.763, -10.34], [-3.774, 4.77, -10.34], [-6.292, 1.204, -10.334], [-1.256, 1.205, -10.338], [-2.516, 3.247, -10.336], [-2.515, 6.806, -10.338], [-6.292, 1.8, -9.419], [-3.775, 5.36, -9.421], [0.0, 2.651, -9.418], [-5.033, 2.652, -9.42], [0.003, 6.21, -9.419], [-6.291, 5.356, -9.423], [-1.257, 5.359, -9.417], [-2.519, 2.652, -9.42], [-2.516, 6.213, -9.422], [-3.776, 1.797, -9.418], [-1.259, 1.799, -9.422], [-5.034, 6.211, -9.421], [-7.551, 0.002, -8.189], [-3.776, 4.448, -8.191], [-2.513, 0.002, -8.189], [-6.293, 0.887, -8.189], [-1.256, 4.447, -8.188], [-7.549, 3.563, -8.188], [-6.291, 4.447, -8.189], [-3.772, 0.886, -8.189], [-2.516, 3.564, -8.19], [-5.033, 3.563, -8.189], [-1.255, 0.888, -8.191], [-5.033, 0.004, -8.19], [-1.258, 5.339, -6.926], [0.002, 2.669, -6.926], [0.0, 6.232, -6.927], [-6.291, 1.779, -6.927], [-2.516, 6.233, -6.925], [-3.776, 5.341, -6.928], [-3.776, 1.777, -6.926], [-5.034, 2.672, -6.927], [-5.036, 6.232, -6.928], [-2.517, 2.671, -6.928], [-6.295, 5.339, -6.927], [-1.258, 1.779, -6.928], [-3.774, 0.89, -5.665], [-6.294, 0.89, -5.668], [-7.552, 3.56, -5.668], [-1.258, 4.45, -5.668], [-5.033, 3.559, -5.668], [0.0, -0.001, -5.669], [-2.515, -0.0, -5.667], [-2.517, 3.559, -5.669], [-5.034, -0.001, -5.669], [-1.257, 0.892, -5.668], [-6.292, 4.451, -5.668], [-3.775, 4.451, -5.67], [-5.035, 2.672, -4.407], [-3.776, 1.781, -4.407], [-2.516, 2.672, -4.408], [-5.035, 6.232, -4.409], [-7.55, 2.672, -4.408], [-2.518, 6.232, -4.408], [-0.001, 6.233, -4.409], [-6.292, 1.779, -4.407], [-1.259, 5.339, -4.409], [-1.256, 1.781, -4.408], [-6.295, 5.341, -4.408], [-3.776, 5.339, -4.41], [0.0, 0.0, -3.147], [-1.259, 4.451, -3.147], [0.0, 3.561, -3.147], [-1.259, 0.89, -3.147], [-5.036, 0.0, -3.147], [-6.294, 4.451, -3.147], [-5.036, 3.561, -3.147], [-6.294, 0.89, -3.147], [-2.518, 0.0, -3.147], [-3.777, 4.451, -3.147], [-2.518, 3.561, -3.147], [-3.777, 0.89, -3.147], [-6.294, 1.78, -1.888], [0.0, 6.231, -1.888], [-6.294, 5.341, -1.888], [0.0, 2.67, -1.888], [-3.777, 1.78, -1.888], [-5.036, 6.231, -1.888], [-3.777, 5.341, -1.888], [-5.036, 2.67, -1.888], [-1.259, 1.78, -1.888], [-2.518, 6.231, -1.888], [-1.259, 5.341, -1.888], [-2.518, 2.67, -1.888], [-5.036, 3.561, -0.629], [-6.294, 0.89, -0.629], [-5.036, 0.0, -0.629], [-6.294, 4.451, -0.629], [-2.518, 3.561, -0.629], [-3.777, 0.89, -0.629], [-2.518, 0.0, -0.629], [-3.777, 4.451, -0.629], [0.0, 3.561, -0.629], [-1.259, 0.89, -0.629], [0.0, 0.0, -0.629], [-1.259, 4.451, -0.629], [-3.777, 5.341, 0.629], [-5.036, 2.67, 0.629], [-3.777, 1.78, 0.629], [-5.036, 6.231, 0.629], [-1.259, 5.341, 0.629], [-2.518, 2.67, 0.629], [-1.259, 1.78, 0.629], [-2.518, 6.231, 0.629], [-6.294, 5.341, 0.629], [-7.553, 2.67, 0.629], [-6.294, 1.78, 0.629], [-7.553, 6.231, 0.629], [-2.518, 0.0, 1.888], [-3.777, 4.451, 1.888], [-2.518, 3.561, 1.888], [-3.777, 0.89, 1.888], [0.0, 0.0, 1.888], [-1.259, 4.451, 1.888], [0.0, 3.561, 1.888], [-1.259, 0.89, 1.888], [-5.036, 0.0, 1.888], [-6.294, 4.451, 1.888], [-5.036, 3.561, 1.888], [-6.294, 0.89, 1.888], [-1.259, 1.78, 3.147], [-2.518, 6.231, 3.147], [-1.259, 5.341, 3.147], [-2.518, 2.67, 3.147], [-6.294, 1.78, 3.147], [-7.553, 6.231, 3.147], [-6.294, 5.341, 3.147], [-7.553, 2.67, 3.147], [-3.777, 1.78, 3.147], [-5.036, 6.231, 3.147], [-3.777, 5.341, 3.147], [-5.036, 2.67, 3.147], [-2.516, 3.558, 4.409], [-5.033, -0.001, 4.407], [-7.552, 3.56, 4.408], [-5.033, 3.56, 4.407], [-1.258, 0.891, 4.407], [0.001, 0.0, 4.406], [-6.293, 4.45, 4.407], [-6.292, 0.89, 4.406], [-1.258, 4.451, 4.408], [-3.775, 0.892, 4.407], [-3.774, 4.452, 4.408], [-2.518, -0.001, 4.407], [-5.035, 6.229, 5.668], [-1.254, 1.781, 5.67], [-2.516, 2.663, 5.67], [-6.291, 1.78, 5.67], [-3.776, 5.346, 5.668], [-3.778, 1.782, 5.669], [-1.257, 5.345, 5.671], [-5.036, 2.669, 5.67], [-7.548, 2.666, 5.67], [0.001, 6.23, 5.669], [-6.294, 5.345, 5.668], [-2.516, 6.231, 5.671], [-1.255, 0.873, 6.903], [-3.774, 0.875, 6.904], [-5.032, 0.02, 6.9], [-3.773, 4.43, 6.894], [-5.034, 3.581, 6.898], [-2.514, 0.021, 6.902], [-7.551, 0.02, 6.898], [-1.259, 4.429, 6.898], [-2.517, 3.574, 6.9], [-6.292, 0.873, 6.902], [0.002, 3.577, 6.901], [-6.294, 4.432, 6.898], [-5.032, 6.55, 7.818], [-1.254, 1.465, 7.82], [-2.513, 6.551, 7.82], [-5.033, 2.987, 7.814], [-3.772, 1.466, 7.822], [-1.26, 5.026, 7.813], [-3.77, 5.025, 7.808], [-7.554, 6.547, 7.814], [-2.515, 2.98, 7.817], [-6.292, 5.026, 7.814], [-7.55, 2.98, 7.815], [-6.292, 1.466, 7.819], [-5.693, 2.254, 10.96], [-1.917, 2.254, 10.96], [-7.582, 5.814, 10.96], [-3.805, 5.816, 10.96], [-7.582, 3.509, 12.252], [-5.694, 7.07, 12.252], [-1.917, 7.07, 12.252], [-3.805, 3.51, 12.252], [-7.582, 1.219, 13.393], [-5.694, 4.78, 13.393], [-1.917, 4.78, 13.393], [-3.805, 1.219, 13.393], [-7.582, 3.503, 14.815], [-5.694, 7.064, 14.815], [-3.805, 3.503, 14.815], [-1.917, 7.064, 14.815], [-5.694, 2.246, 16.042], [-3.805, 5.806, 16.042], [-1.917, 2.246, 16.042], [-7.582, 5.806, 16.042], [-7.582, 3.488, 17.342], [-5.694, 7.049, 17.342], [-3.805, 3.488, 17.342], [-1.917, 7.049, 17.342], [-5.694, 4.73, 18.642], [-3.805, 1.17, 18.641], [-1.917, 4.73, 18.642], [-7.582, 1.17, 18.642], [-7.582, 3.473, 19.868], [-5.693, 7.034, 19.868], [-3.805, 3.473, 19.868], [-1.917, 7.034, 19.868]]}}, {"contact_face": "(10-11)", "contact_strains_percent": [-2.0, -5.4], "area_angstrom2": 44.8, "formula": "C160H20Ni18Sb20", "electron_barrier_eV": 4.85, "hole_barrier_eV": 0.45, "interface_energy_J_per_m2": -0.19, "k_mesh": [4, 4, 1], "largest_force_eV_per_angstrom": 0.19, "relaxation_settled": true, "thickest_mixed_layer_angstrom": 0.0, "contact_atoms": 38, "contact_atoms_over_3.6_angstrom_from_the_semiconductors": 38, "structure_from_the_learned_potential": {"lattice_angstrom": [[-5.035, 3.561, 0.0], [-2.518, -7.121, 0.0], [-0.056, 4.005, 39.002]], "species": ["Ni", "Ni", "Sb", "Sb", "Ni", "Ni", "Ni", "Ni", "Sb", "Sb", "Sb", "Sb", "H", "H", "H", "H", "H", "H", "H", "H", "H", "H", "C", "C", "C", "C", "C", "C", "C", "C", "C", "C", "C", "C", "C", "C", "C", "C", "C", "C", "C", "C", "C", "C", "C", "C", "C", "C", "C", "C", "C", "C", "C", "C", "C", "C", "C", "C", "C", "C", "C", "C", "C", "C", "C", "C", "C", "C", "C", "C", "C", "C", "C", "C", "C", "C", "C", "C", "C", "C", "C", "C", "C", "C", "C", "C", "C", "C", "C", "C", "C", "C", "C", "C", "C", "C", "C", "C", "C", "C", "C", "C", "C", "C", "C", "C", "C", "C", "C", "C", "C", "C", "C", "C", "C", "C", "C", "C", "C", "C", "C", "C", "C", "C", "C", "C", "C", "C", "C", "C", "C", "C", "C", "C", "C", "C", "C", "C", "C", "C", "C", "C", "C", "C", "C", "C", "C", "C", "C", "C", "C", "C", "C", "C", "C", "C", "C", "C", "C", "C", "C", "C", "C", "C", "C", "C", "C", "C", "C", "C", "C", "C", "C", "C", "C", "C", "C", "C", "C", "C", "C", "C", "H", "H", "H", "H", "H", "H", "H", "H", "H", "H", "Sb", "Sb", "Sb", "Sb", "Ni", "Ni", "Ni", "Ni", "Sb", "Sb", "Ni", "Ni", "Sb", "Sb", "Ni", "Ni", "Sb", "Sb", "Ni", "Ni", "Sb", "Sb", "Ni", "Ni", "Sb", "Sb"], "cartesian_positions_angstrom": [[-3.879, -4.744, -16.554], [-2.62, -1.183, -16.556], [-0.425, 0.085, -16.324], [-1.684, -3.476, -16.324], [-5.829, -4.134, -15.082], [-4.568, -0.571, -15.083], [-0.284, 0.109, -13.833], [-1.544, -3.458, -13.834], [-3.688, -4.708, -13.854], [-2.425, -1.151, -13.861], [-4.407, 1.341, -13.286], [-5.654, -2.221, -13.285], [-2.522, -0.312, -10.329], [-1.254, -2.356, -10.327], [-2.514, -3.878, -10.326], [-3.77, -5.916, -10.322], [-3.774, -2.352, -10.329], [-5.036, -3.877, -10.326], [-5.022, 3.246, -10.323], [-5.041, -0.32, -10.327], [-6.299, -2.362, -10.319], [-3.773, 1.198, -10.314], [-2.515, -0.907, -9.412], [-1.255, -1.762, -9.409], [-2.518, -4.469, -9.406], [-3.776, -5.322, -9.405], [-3.773, -1.76, -9.41], [-5.036, -0.912, -9.407], [-5.031, 2.653, -9.404], [-5.038, -4.47, -9.407], [-3.776, 1.795, -9.399], [-6.298, -1.763, -9.405], [-3.775, -2.671, -8.181], [-1.259, 0.885, -8.178], [-2.519, -3.558, -8.178], [-1.259, -2.675, -8.181], [-2.517, 0.0, -8.18], [-2.516, -7.118, -8.176], [-5.032, -3.559, -8.179], [-5.034, 0.001, -8.18], [-6.291, -2.674, -8.179], [-3.774, 0.885, -8.174], [-3.776, -1.781, -6.92], [-5.034, 2.668, -6.919], [-6.295, -1.783, -6.921], [-5.035, -4.452, -6.92], [-2.518, -4.451, -6.918], [-5.036, -0.892, -6.921], [-1.257, -1.783, -6.922], [-2.516, -0.891, -6.921], [-3.776, 1.776, -6.916], [-3.776, -5.342, -6.921], [-5.034, -3.56, -5.662], [-6.295, -2.671, -5.663], [-3.778, -2.668, -5.66], [-3.776, 0.889, -5.659], [-5.033, -0.001, -5.664], [-7.552, -3.562, -5.662], [-2.519, -3.557, -5.662], [-2.517, -0.001, -5.661], [-1.256, -2.671, -5.661], [-1.258, 0.889, -5.663], [-6.294, -1.782, -4.404], [-3.775, 1.78, -4.404], [-5.035, -4.45, -4.404], [-3.776, -1.778, -4.402], [-5.037, -0.89, -4.405], [-2.516, -0.891, -4.403], [-3.776, -5.34, -4.405], [-2.517, -4.45, -4.406], [-5.034, 2.67, -4.404], [-1.257, -1.78, -4.403], [-2.518, 0.0, -3.147], [-3.777, -2.67, -3.147], [-5.036, -3.561, -3.147], [-3.777, 0.89, -3.147], [0.0, 0.0, -3.147], [-1.259, -2.67, -3.147], [-2.518, -3.561, -3.147], [-1.259, 0.89, -3.147], [-5.036, 0.0, -3.147], [-6.294, -2.67, -3.147], [-3.777, -5.341, -1.888], [-2.518, -0.89, -1.888], [-3.777, -1.78, -1.888], [-5.036, -4.451, -1.888], [-6.294, -1.78, -1.888], [-5.036, 2.67, -1.888], [-1.259, -1.78, -1.888], [-2.518, -4.451, -1.888], [-3.777, 1.78, -1.888], [-5.036, -0.89, -1.888], [-2.518, -3.561, -0.629], [-1.259, 0.89, -0.629], [-2.518, 0.0, -0.629], [-3.777, -2.67, -0.629], [-5.036, 0.0, -0.629], [-6.294, -2.67, -0.629], [0.0, 0.0, -0.629], [-1.259, -2.67, -0.629], [-5.036, -3.561, -0.629], [-3.777, 0.89, -0.629], [-1.259, -1.78, 0.629], [-2.518, -4.451, 0.629], [-3.777, -5.341, 0.629], [-2.518, -0.89, 0.629], [-3.777, 1.78, 0.629], [-5.036, -0.89, 0.629], [-6.294, -1.78, 0.629], [-5.036, 2.67, 0.629], [-3.777, -1.78, 0.629], [-5.036, -4.451, 0.629], [0.0, 0.0, 1.888], [-1.259, -2.67, 1.888], [-2.518, -3.561, 1.888], [-1.259, 0.89, 1.888], [-5.036, -3.561, 1.888], [-3.777, 0.89, 1.888], [-5.036, 0.0, 1.888], [-6.294, -2.67, 1.888], [-2.518, 0.0, 1.888], [-3.777, -2.67, 1.888], [-6.294, -1.78, 3.147], [-5.036, 2.67, 3.147], [-1.259, -1.78, 3.147], [-2.518, -4.451, 3.147], [-3.777, -1.78, 3.147], [-5.036, -4.451, 3.147], [-3.777, 1.78, 3.147], [-5.036, -0.89, 3.147], [-3.777, -5.341, 3.147], [-2.518, -0.89, 3.147], [-2.518, -0.001, 4.407], [-3.774, 0.891, 4.405], [-2.518, -7.122, 4.404], [-5.037, -3.559, 4.404], [-2.517, -3.562, 4.405], [-3.776, -2.671, 4.405], [-5.033, 0.002, 4.403], [-1.258, -2.672, 4.406], [-6.296, -2.67, 4.405], [-1.259, 0.888, 4.403], [-2.517, -0.89, 5.664], [-3.777, -1.779, 5.665], [-5.035, -4.451, 5.66], [-3.775, 1.78, 5.664], [-5.035, 2.669, 5.661], [-2.518, -4.452, 5.664], [-5.036, -0.888, 5.662], [-1.26, -1.78, 5.664], [-3.777, -5.343, 5.661], [-6.293, -1.78, 5.664], [-2.516, 0.0, 6.922], [-3.777, 0.889, 6.922], [-5.035, -3.562, 6.92], [-1.256, 0.891, 6.923], [-1.259, -2.669, 6.924], [-7.552, -3.564, 6.92], [-5.036, -0.001, 6.922], [-6.295, -2.67, 6.922], [-3.776, -2.67, 6.923], [-2.517, -3.562, 6.924], [-2.514, -0.892, 8.182], [-3.774, 1.785, 8.178], [-3.778, -5.335, 8.181], [-5.035, -4.449, 8.182], [-6.292, -1.778, 8.181], [-5.033, 2.67, 8.182], [-1.256, -1.777, 8.184], [-2.516, -4.455, 8.182], [-3.772, -1.78, 8.185], [-5.032, -0.894, 8.18], [-1.259, 0.874, 9.41], [-3.77, 0.874, 9.405], [-2.518, -7.101, 9.413], [-6.294, -2.69, 9.405], [-5.032, 0.022, 9.406], [-1.257, -2.689, 9.411], [-5.035, -3.541, 9.415], [-2.514, 0.017, 9.413], [-2.514, -3.54, 9.41], [-3.774, -2.688, 9.417], [-6.287, -2.097, 10.321], [-3.772, 1.472, 10.319], [-5.03, -0.574, 10.324], [-3.776, -5.654, 10.327], [-1.256, -2.095, 10.328], [-2.514, -0.573, 10.334], [-5.032, 2.988, 10.332], [-5.043, -4.134, 10.334], [-3.774, -2.095, 10.336], [-2.51, -4.136, 10.327], [-4.43, 1.389, 13.29], [-5.679, -2.173, 13.291], [-1.366, 0.316, 13.858], [-2.629, -3.241, 13.862], [-3.511, -0.934, 13.846], [-4.771, -4.5, 13.847], [-6.78, -3.82, 15.09], [-5.523, -0.261, 15.091], [-3.375, -0.916, 16.334], [-4.633, -4.477, 16.335], [-1.178, 0.354, 16.56], [-2.437, -3.207, 16.561], [-5.253, 1.617, 16.808], [-6.512, -1.944, 16.809], [-4.388, -2.59, 18.056], [-3.129, 0.97, 18.056], [-2.235, -3.241, 19.21], [-0.976, 0.319, 19.21], [-6.334, -1.974, 19.504], [-5.076, 1.587, 19.504], [-4.138, -0.707, 19.801], [-5.397, -4.268, 19.801], [-3.241, -4.918, 20.955], [-1.983, -1.358, 20.955], [-6.155, -2.003, 22.2], [-4.897, 1.557, 22.202]]}, "structure_relaxed_in_r2scan": {"lattice_angstrom": [[-5.035, 3.561, 0.0], [-2.518, -7.121, 0.0], [-0.082, 4.052, 38.986]], "species": ["Ni", "Ni", "Sb", "Sb", "Ni", "Ni", "Ni", "Ni", "Sb", "Sb", "Sb", "Sb", "H", "H", "H", "H", "H", "H", "H", "H", "H", "H", "C", "C", "C", "C", "C", "C", "C", "C", "C", "C", "C", "C", "C", "C", "C", "C", "C", "C", "C", "C", "C", "C", "C", "C", "C", "C", "C", "C", "C", "C", "C", "C", "C", "C", "C", "C", "C", "C", "C", "C", "C", "C", "C", "C", "C", "C", "C", "C", "C", "C", "C", "C", "C", "C", "C", "C", "C", "C", "C", "C", "C", "C", "C", "C", "C", "C", "C", "C", "C", "C", "C", "C", "C", "C", "C", "C", "C", "C", "C", "C", "C", "C", "C", "C", "C", "C", "C", "C", "C", "C", "C", "C", "C", "C", "C", "C", "C", "C", "C", "C", "C", "C", "C", "C", "C", "C", "C", "C", "C", "C", "C", "C", "C", "C", "C", "C", "C", "C", "C", "C", "C", "C", "C", "C", "C", "C", "C", "C", "C", "C", "C", "C", "C", "C", "C", "C", "C", "C", "C", "C", "C", "C", "C", "C", "C", "C", "C", "C", "C", "C", "C", "C", "C", "C", "C", "C", "C", "C", "C", "C", "H", "H", "H", "H", "H", "H", "H", "H", "H", "H", "Sb", "Sb", "Sb", "Sb", "Ni", "Ni", "Ni", "Ni", "Sb", "Sb", "Ni", "Ni", "Sb", "Sb", "Ni", "Ni", "Sb", "Sb", "Ni", "Ni", "Sb", "Sb", "Ni", "Ni", "Sb", "Sb"], "cartesian_positions_angstrom": [[-3.842, -4.754, -16.523], [-2.583, -1.194, -16.525], [-0.394, 0.07, -16.334], [-1.652, -3.491, -16.334], [-5.808, -4.13, -15.064], [-4.548, -0.568, -15.064], [-0.312, 0.104, -13.875], [-1.573, -3.458, -13.877], [-3.705, -4.712, -13.787], [-2.444, -1.152, -13.791], [-4.448, 1.357, -13.306], [-5.703, -2.204, -13.306], [-2.522, -0.315, -10.329], [-1.262, -2.354, -10.33], [-2.521, -3.872, -10.331], [-3.783, -5.916, -10.33], [-3.782, -2.354, -10.329], [-5.04, -3.88, -10.33], [-5.043, 3.248, -10.332], [-5.04, -0.317, -10.331], [-6.3, -2.354, -10.323], [-3.781, 1.209, -10.325], [-2.521, -0.908, -9.412], [-1.263, -1.761, -9.412], [-2.521, -4.467, -9.415], [-3.781, -5.321, -9.414], [-3.782, -1.76, -9.413], [-5.04, -0.908, -9.412], [-5.04, 2.655, -9.414], [-5.039, -4.47, -9.411], [-3.782, 1.8, -9.408], [-6.299, -1.762, -9.406], [-3.781, -2.672, -8.182], [-1.265, 0.886, -8.185], [-2.523, -3.554, -8.185], [-1.261, -2.674, -8.183], [-2.524, 0.003, -8.181], [-2.524, -7.116, -8.183], [-5.039, -3.558, -8.181], [-5.04, 0.003, -8.181], [-6.297, -2.675, -8.18], [-3.781, 0.889, -8.18], [-3.78, -1.78, -6.92], [-5.039, 2.673, -6.923], [-6.298, -1.78, -6.921], [-5.036, -4.45, -6.921], [-2.521, -4.45, -6.926], [-5.037, -0.889, -6.92], [-1.263, -1.781, -6.922], [-2.52, -0.89, -6.92], [-3.78, 1.783, -6.921], [-3.78, -5.343, -6.924], [-5.04, -3.561, -5.662], [-6.297, -2.67, -5.664], [-3.778, -2.672, -5.664], [-3.779, 0.892, -5.665], [-5.039, 0.0, -5.662], [-7.557, -3.56, -5.664], [-2.52, -3.56, -5.668], [-2.522, 0.001, -5.664], [-1.26, -2.669, -5.663], [-1.261, 0.891, -5.664], [-6.296, -1.78, -4.406], [-3.781, 1.779, -4.406], [-5.038, -4.452, -4.405], [-3.78, -1.781, -4.407], [-5.036, -0.891, -4.405], [-2.519, -0.89, -4.406], [-3.78, -5.34, -4.406], [-2.518, -4.45, -4.409], [-5.036, 2.67, -4.406], [-1.261, -1.779, -4.404], [-2.518, 0.0, -3.147], [-3.777, -2.67, -3.147], [-5.036, -3.561, -3.147], [-3.777, 0.89, -3.147], [0.0, 0.0, -3.147], [-1.259, -2.67, -3.147], [-2.518, -3.561, -3.147], [-1.259, 0.89, -3.147], [-5.036, 0.0, -3.147], [-6.294, -2.67, -3.147], [-3.777, -5.341, -1.888], [-2.518, -0.89, -1.888], [-3.777, -1.78, -1.888], [-5.036, -4.451, -1.888], [-6.294, -1.78, -1.888], [-5.036, 2.67, -1.888], [-1.259, -1.78, -1.888], [-2.518, -4.451, -1.888], [-3.777, 1.78, -1.888], [-5.036, -0.89, -1.888], [-2.518, -3.561, -0.629], [-1.259, 0.89, -0.629], [-2.518, 0.0, -0.629], [-3.777, -2.67, -0.629], [-5.036, 0.0, -0.629], [-6.294, -2.67, -0.629], [0.0, 0.0, -0.629], [-1.259, -2.67, -0.629], [-5.036, -3.561, -0.629], [-3.777, 0.89, -0.629], [-1.259, -1.78, 0.629], [-2.518, -4.451, 0.629], [-3.777, -5.341, 0.629], [-2.518, -0.89, 0.629], [-3.777, 1.78, 0.629], [-5.036, -0.89, 0.629], [-6.294, -1.78, 0.629], [-5.036, 2.67, 0.629], [-3.777, -1.78, 0.629], [-5.036, -4.451, 0.629], [0.0, 0.0, 1.888], [-1.259, -2.67, 1.888], [-2.518, -3.561, 1.888], [-1.259, 0.89, 1.888], [-5.036, -3.561, 1.888], [-3.777, 0.89, 1.888], [-5.036, 0.0, 1.888], [-6.294, -2.67, 1.888], [-2.518, 0.0, 1.888], [-3.777, -2.67, 1.888], [-6.294, -1.78, 3.147], [-5.036, 2.67, 3.147], [-1.259, -1.78, 3.147], [-2.518, -4.451, 3.147], [-3.777, -1.78, 3.147], [-5.036, -4.451, 3.147], [-3.777, 1.78, 3.147], [-5.036, -0.89, 3.147], [-3.777, -5.341, 3.147], [-2.518, -0.89, 3.147], [-2.52, -0.002, 4.406], [-3.776, 0.889, 4.406], [-2.521, -7.122, 4.405], [-5.036, -3.563, 4.407], [-2.522, -3.562, 4.408], [-3.777, -2.67, 4.408], [-5.038, -0.0, 4.406], [-1.26, -2.672, 4.405], [-6.295, -2.673, 4.405], [-1.26, 0.889, 4.406], [-2.519, -0.89, 5.666], [-3.779, -1.782, 5.669], [-5.036, -4.451, 5.667], [-3.78, 1.779, 5.664], [-5.037, 2.67, 5.664], [-2.52, -4.452, 5.666], [-5.036, -0.891, 5.664], [-1.262, -1.783, 5.664], [-3.781, -5.344, 5.666], [-6.298, -1.782, 5.663], [-2.52, -0.004, 6.926], [-3.776, 0.89, 6.923], [-5.039, -3.562, 6.926], [-1.26, 0.89, 6.927], [-1.261, -2.669, 6.925], [-7.557, -3.563, 6.924], [-5.038, -0.0, 6.923], [-6.297, -2.67, 6.922], [-3.777, -2.671, 6.928], [-2.521, -3.564, 6.925], [-2.525, -0.897, 8.188], [-3.784, 1.783, 8.183], [-3.783, -5.342, 8.19], [-5.04, -4.456, 8.188], [-6.301, -1.778, 8.183], [-5.041, 2.667, 8.185], [-1.265, -1.779, 8.189], [-2.524, -4.455, 8.187], [-3.788, -1.777, 8.188], [-5.043, -0.89, 8.186], [-1.264, 0.871, 9.423], [-3.781, 0.871, 9.411], [-2.526, -7.106, 9.418], [-6.304, -2.691, 9.41], [-5.042, 0.019, 9.42], [-1.267, -2.691, 9.42], [-5.045, -3.543, 9.417], [-2.524, 0.017, 9.418], [-2.527, -3.545, 9.419], [-3.785, -2.692, 9.416], [-6.307, -2.098, 10.326], [-3.786, 1.463, 10.328], [-5.042, -0.569, 10.341], [-3.783, -5.658, 10.34], [-1.266, -2.098, 10.337], [-2.526, -0.574, 10.337], [-5.043, 2.986, 10.338], [-5.046, -4.131, 10.338], [-3.787, -2.098, 10.332], [-2.527, -4.137, 10.336], [-4.38, 1.358, 13.308], [-5.636, -2.203, 13.31], [-1.343, 0.305, 13.792], [-2.604, -3.256, 13.795], [-3.476, -0.949, 13.88], [-4.736, -4.511, 13.879], [-6.793, -3.838, 15.068], [-5.535, -0.278, 15.068], [-3.396, -0.918, 16.338], [-4.654, -4.478, 16.337], [-1.205, 0.347, 16.527], [-2.464, -3.214, 16.529], [-5.272, 1.606, 16.778], [-6.531, -1.955, 16.778], [-4.413, -2.59, 18.06], [-3.154, 0.971, 18.059], [-2.234, -3.214, 19.178], [-0.975, 0.346, 19.178], [-6.341, -1.959, 19.495], [-5.082, 1.601, 19.495], [-4.154, -0.704, 19.812], [-5.413, -4.264, 19.812], [-3.234, -4.888, 20.93], [-1.976, -1.328, 20.93], [-6.152, -1.962, 22.212], [-4.893, 1.598, 22.213]]}}], "notes_on_the_results": {"notes": ["at hole barriers under 0.59 eV the Fermi level is inside r²SCAN's own valence band, whose holes may hold the barrier up", "the search could add or remove atoms at the chemical potentials given, as if from a reservoir, and the interface energy includes what that gained; had the two crystals been their only source, with pure elements left over, the same cells would give −0.16 J/m², or less if those elements reacted in turn"]}, "run_times": ["structure search with the learned potential PET-MAD, 2 runs (218 to 236 atoms): 1,353 to 1,560 s each on 16 vCPUs (AMD EPYC).", "r²SCAN relaxation in our DFT code, 2 runs (218 to 236 atoms): 373 to 412 s each on 16 vCPUs (Intel Xeon).", "r²SCAN single point in our DFT code, 2 runs (218 to 236 atoms): 920 to 933 s each on 16 vCPUs (Intel Xeon)."]}